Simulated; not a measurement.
{"series": "Capture at the levels of As_Si–Cl_C in 4H-SiC", "what_changes": "the charge", "about": "These values are gathered from the members' own records, and the series may have further members that aren't given here. A pair of members is compared in the methods that have both. The methods disagree on it if two put it in opposite orders, each by more than any stated margin, and it's otherwise too close to tell if one is within that margin. Signs are counted likewise. A percentage is null where the mean size is within the margin. Agreement between methods doesn't show that they're right.", "quantities": [{"quantity": "the level above the valence band, in eV", "methods_and_checks": ["DFT, in supercells of 120 to 224 sites, with the screened hybrid HSE06, r²SCAN with 1/ε∞ of exact exchange (DD-r²SCAN), the middle-range hybrid HISS and plain r²SCAN. Each has its own band edges and its own curves, along the line between the two charges' minima. A small v is a vacancy. HSE06's levels passed their lab check, missing 55 measured ones, mostly in Si, Ge and GaN, by 0.13 eV on average (10% of the gap), while HISS's and r²SCAN's failed it. HSE06's differences within a host missed by 0.14 eV, nearly their own mean size, its only three in oxides were about 0.4 eV too shallow, and no gate oxide or silicon nitride was checked."], "members": [{"member": "(+3/+2)", "note": "It lies on the hexagonal site of Si and the quasi-cubic site of C. Its own record has further notes.", "HSE06": 0.86, "DD-r²SCAN": 1.03, "HISS": 1.19, "r²SCAN": 0.5}, {"member": "(+1/0)", "note": "It lies on the hexagonal site of C and the hexagonal site of Si. Its own record has further notes.", "HSE06": 2.54, "DD-r²SCAN": 2.73, "HISS": 2.96, "r²SCAN": 2.12}, {"member": "(0/-1)", "note": "It lies on the hexagonal site of C and the hexagonal site of Si. Its own record has further notes. It's outside the gap in r²SCAN.", "HSE06": 3.11, "DD-r²SCAN": 3.19, "HISS": 3.49, "r²SCAN": 2.62}], "agreement": {"margin": 0.03, "all methods": {"on_each_member's_sign": {"disagree": 0}, "on_each_pair's_order": {"disagree": 0}}, "DD-r²SCAN against HSE06": {"on_each_member's_sign": {"disagree": 0}, "on_each_pair's_order": {"disagree": 0}, "mean_difference": 0.147, "mean_absolute_difference_as_percent_of_the_mean_size": 6.8, "mean_absolute_difference_in_changes_between_members_as_percent_of_their_mean_size": 4.9}, "HISS against HSE06": {"on_each_member's_sign": {"disagree": 0}, "on_each_pair's_order": {"disagree": 0}, "mean_difference": 0.377, "mean_absolute_difference_as_percent_of_the_mean_size": 17.4, "mean_absolute_difference_in_changes_between_members_as_percent_of_their_mean_size": 4.0}, "r²SCAN against HSE06": {"on_each_member's_sign": {"disagree": 0}, "on_each_pair's_order": {"disagree": 0}, "mean_difference": -0.423, "mean_absolute_difference_as_percent_of_the_mean_size": 19.5, "mean_absolute_difference_in_changes_between_members_as_percent_of_their_mean_size": 5.8}}}, {"quantity": "the mean of the two charges' relaxation energies, in eV", "methods_and_checks": ["DFT, in supercells of 120 to 224 sites, with the screened hybrid HSE06, r²SCAN with 1/ε∞ of exact exchange (DD-r²SCAN), the middle-range hybrid HISS and plain r²SCAN. Each has its own band edges and its own curves, along the line between the two charges' minima. A small v is a vacancy. These missed their lab check: 20 in HSE06, mostly in GaN, were too large by 0.17 eV on average (53% of their mean), as an offset and not a factor, though changes within a host were good to 28%."], "members": [{"member": "(+3/+2)", "note": "It lies on the hexagonal site of Si and the quasi-cubic site of C. Its own record has further notes.", "HSE06": 0.52, "DD-r²SCAN": 0.55, "HISS": 0.58, "r²SCAN": 0.51}, {"member": "(+1/0)", "note": "It lies on the hexagonal site of C and the hexagonal site of Si. Its own record has further notes.", "HSE06": 0.4, "DD-r²SCAN": 0.46, "HISS": 0.51, "r²SCAN": 0.37}, {"member": "(0/-1)", "note": "It lies on the hexagonal site of C and the hexagonal site of Si. Its own record has further notes.", "HSE06": 0.52, "DD-r²SCAN": 0.63, "HISS": 0.66, "r²SCAN": 0.49}], "agreement": {"margin": 0.03, "all methods": {"on_each_member's_sign": {"disagree": 0}, "on_each_pair's_order": {"disagree": 0}}, "DD-r²SCAN against HSE06": {"on_each_member's_sign": {"disagree": 0}, "on_each_pair's_order": {"disagree": 0}, "mean_difference": 0.0667, "mean_absolute_difference_as_percent_of_the_mean_size": 13.9, "mean_absolute_difference_in_changes_between_members_as_percent_of_their_mean_size": 66.7}, "HISS against HSE06": {"on_each_member's_sign": {"disagree": 0}, "on_each_pair's_order": {"disagree": 0}, "mean_difference": 0.103, "mean_absolute_difference_as_percent_of_the_mean_size": 21.5, "mean_absolute_difference_in_changes_between_members_as_percent_of_their_mean_size": 66.7}, "r²SCAN against HSE06": {"on_each_member's_sign": {"disagree": 0}, "on_each_pair's_order": {"disagree": 0}, "mean_difference": -0.0233, "mean_absolute_difference_as_percent_of_the_mean_size": 4.9, "mean_absolute_difference_in_changes_between_members_as_percent_of_their_mean_size": 16.7}}}, {"quantity": "the classical barrier to capturing an electron, in eV, where the level is in the gap and the curves give one under 2.5", "methods_and_checks": ["DFT, in supercells of 120 to 224 sites, with the screened hybrid HSE06, r²SCAN with 1/ε∞ of exact exchange (DD-r²SCAN), the middle-range hybrid HISS and plain r²SCAN. Each has its own band edges and its own curves, along the line between the two charges' minima. A small v is a vacancy. These missed their lab check: half of 16 in HSE06 were 0.12 to 2.3 eV where the measured activation energy is under 0.09, so a high one doesn't show that the real capture is slow."], "members": [{"member": "(+3/+2)", "note": "It lies on the hexagonal site of Si and the quasi-cubic site of C. Its own record has further notes. HSE06's is not found, as the level stops moving."}, {"member": "(+1/0)", "note": "It lies on the hexagonal site of C and the hexagonal site of Si. Its own record has further notes.", "r²SCAN": 0.06}, {"member": "(0/-1)", "note": "It lies on the hexagonal site of C and the hexagonal site of Si. Its own record has further notes. DD-r²SCAN's rests on an extended curve.", "DD-r²SCAN": 0.04, "HISS": 0.09}]}, {"quantity": "the classical barrier to capturing a hole, in eV, where the level is in the gap and the curves give one under 2.5", "methods_and_checks": ["DFT, in supercells of 120 to 224 sites, with the screened hybrid HSE06, r²SCAN with 1/ε∞ of exact exchange (DD-r²SCAN), the middle-range hybrid HISS and plain r²SCAN. Each has its own band edges and its own curves, along the line between the two charges' minima. A small v is a vacancy. These missed their lab check: half of 16 in HSE06 were 0.12 to 2.3 eV where the measured activation energy is under 0.09, so a high one doesn't show that the real capture is slow."], "members": [{"member": "(+3/+2)", "note": "It lies on the hexagonal site of Si and the quasi-cubic site of C. Its own record has further notes.", "HSE06": 0.06, "r²SCAN": 0.0}, {"member": "(+1/0)", "note": "It lies on the hexagonal site of C and the hexagonal site of Si. Its own record has further notes. HSE06's, DD-r²SCAN's, HISS's and r²SCAN's rest on an extended curve."}, {"member": "(0/-1)", "note": "It lies on the hexagonal site of C and the hexagonal site of Si. Its own record has further notes. HSE06's is over 2.5."}]}]}